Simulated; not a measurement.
{"formula": "VBr3", "space_group": "P-1", "property": "shifts of the vibrations at Γ with pressure", "method": {"name": "harmonic modes at Γ, from force constants by displacements in r²SCAN+U+rVV10, in cells with 2% less and more volume, with the shape and atoms relaxed, in the same magnetic order", "program": "The DFT code, with our own scripts for the modes and their slopes", "known_error": "We haven't tested a magnet's slopes against measurement, but in 14 insulators without moments, half of 62 measured slopes, all under 10 cm⁻¹ per GPa, were met within 0.4."}, "notes": ["A Grüneisen parameter is −d ln ν/d ln V, and a slope is that times the frequency over the bulk modulus, both at zero pressure and 0 K.", "In our tests, two codes' Grüneisen parameters differed by up to 0.15 for lines above 170 cm⁻¹, and mostly by up to 0.4 for those from 90 to 150, and none under 90 was compared. For a line near 90 cm⁻¹ that pressure softens fast, they were −5.9 and −4.4.", "Polar modes are taken at their transverse frequencies.", "The cell's angles change too, so the axes' changes needn't add up to the volume's.", "The remaining notes are on the crystal's structure and ground state.", "In our tests on five chlorides and bromides, the gap in r²SCAN with a U was up to 1.5 eV too narrow.", "r²SCAN+U+rVV10 can choose the wrong magnetic order, or give one to a crystal that really has none.", "With a U, an order of the d orbitals can distort a crystal far more than it really does."], "caution": "The crystal's structure or ground state is in some doubt; see the notes after the results.", "structure": {"cell": {"a": 6.395, "b": 6.395, "c": 7.148, "alpha": 90.1, "beta": 116.46, "gamma": 118.97}, "sites": [["V", "2i", 0.1714, 0.3291, 0.0008], ["Br", "2i", 0.0097, 0.4313, 0.2367], ["Br", "2i", 0.3057, 0.08, 0.2385], ["Br", "2i", 0.3384, 0.2735, 0.7612]], "relaxed_in": "r²SCAN+U+rVV10 (U = 1 eV on V)", "starting_structure": "a calculated one from the Materials Cloud three-dimensional crystals database, as copied in the data set Massive Atomic Diversity"}, "values": {"highest_mode_slope_cm-1_per_GPa": 1.4, "highest_mode_gruneisen_parameter": 0.08, "least_gruneisen_parameter_of_modes_from_50_cm-1": 0.08, "modes": [{"frequency_cm-1": 62, "symmetry": "Ag", "allowed_in": "Raman", "gruneisen_parameter": 1.6, "slope_cm-1_per_GPa": 5.7, "kinetic_energy_and_motion": "Br 100%"}, {"frequency_cm-1": 64, "symmetry": "Ag", "allowed_in": "Raman", "gruneisen_parameter": 0.9, "slope_cm-1_per_GPa": 3.4, "kinetic_energy_and_motion": "Br 99%"}, {"frequency_cm-1": 78, "symmetry": "Au", "allowed_in": "infrared", "gruneisen_parameter": 1.5, "slope_cm-1_per_GPa": 6.7, "kinetic_energy_and_motion": "Br 97%"}, {"frequency_cm-1": 91, "symmetry": "Ag", "allowed_in": "Raman", "gruneisen_parameter": 1.4, "slope_cm-1_per_GPa": 7.7, "kinetic_energy_and_motion": "Br 100%"}, {"frequency_cm-1": 102, "symmetry": "Au", "allowed_in": "infrared", "gruneisen_parameter": 1.0, "slope_cm-1_per_GPa": 5.7, "kinetic_energy_and_motion": "Br 93%"}, {"frequency_cm-1": 109, "symmetry": "Au", "allowed_in": "infrared", "gruneisen_parameter": 0.9, "slope_cm-1_per_GPa": 5.9, "kinetic_energy_and_motion": "Br 92%"}, {"frequency_cm-1": 112, "symmetry": "Ag", "allowed_in": "Raman", "gruneisen_parameter": 0.2, "slope_cm-1_per_GPa": 1.3, "kinetic_energy_and_motion": "Br 70%, V 30%"}, {"frequency_cm-1": 131, "symmetry": "Ag", "allowed_in": "Raman", "gruneisen_parameter": 0.2, "slope_cm-1_per_GPa": 1.8, "kinetic_energy_and_motion": "Br 79%, V 21%"}, {"frequency_cm-1": 137, "symmetry": "Ag", "allowed_in": "Raman", "gruneisen_parameter": 0.5, "slope_cm-1_per_GPa": 3.7, "kinetic_energy_and_motion": "Br 95%"}, {"frequency_cm-1": 138, "symmetry": "Ag", "allowed_in": "Raman", "gruneisen_parameter": 0.5, "slope_cm-1_per_GPa": 4.3, "kinetic_energy_and_motion": "Br 92%"}, {"frequency_cm-1": 144, "symmetry": "Ag", "allowed_in": "Raman", "gruneisen_parameter": 0.4, "slope_cm-1_per_GPa": 3.5, "kinetic_energy_and_motion": "Br 99%"}, {"frequency_cm-1": 146, "symmetry": "Au", "allowed_in": "infrared", "gruneisen_parameter": 0.6, "slope_cm-1_per_GPa": 4.8, "kinetic_energy_and_motion": "Br 100%"}, {"frequency_cm-1": 153, "symmetry": "Au", "allowed_in": "infrared", "gruneisen_parameter": 0.7, "slope_cm-1_per_GPa": 6.0, "kinetic_energy_and_motion": "Br 99%"}, {"frequency_cm-1": 179, "symmetry": "Ag", "allowed_in": "Raman", "gruneisen_parameter": 0.55, "slope_cm-1_per_GPa": 5.8, "kinetic_energy_and_motion": "Br 100%"}, {"frequency_cm-1": 182, "symmetry": "Au", "allowed_in": "infrared", "gruneisen_parameter": 0.32, "slope_cm-1_per_GPa": 3.4, "kinetic_energy_and_motion": "Br 98%"}, {"frequency_cm-1": 219, "symmetry": "Au", "allowed_in": "infrared", "gruneisen_parameter": 0.82, "slope_cm-1_per_GPa": 10.5, "kinetic_energy_and_motion": "V 76%, Br 24%; stretches V–Br"}, {"frequency_cm-1": 222, "symmetry": "Ag", "allowed_in": "Raman", "gruneisen_parameter": 0.41, "slope_cm-1_per_GPa": 5.3, "kinetic_energy_and_motion": "V 72%, Br 28%; stretches V–Br"}, {"frequency_cm-1": 239, "symmetry": "Au", "allowed_in": "infrared", "gruneisen_parameter": 0.31, "slope_cm-1_per_GPa": 4.3, "kinetic_energy_and_motion": "V 72%, Br 28%; stretches V–Br"}, {"frequency_cm-1": 263, "symmetry": "Ag", "allowed_in": "Raman", "gruneisen_parameter": 0.53, "slope_cm-1_per_GPa": 8.1, "kinetic_energy_and_motion": "V 78%, Br 22%; stretches V–Br"}, {"frequency_cm-1": 265, "symmetry": "Ag", "allowed_in": "Raman", "gruneisen_parameter": 0.46, "slope_cm-1_per_GPa": 7.1, "kinetic_energy_and_motion": "V 84%, Br 16%; stretches V–Br"}, {"frequency_cm-1": 300, "symmetry": "Au", "allowed_in": "infrared", "gruneisen_parameter": 0.08, "slope_cm-1_per_GPa": 1.4, "kinetic_energy_and_motion": "V 79%, Br 21%; stretches V–Br"}], "bulk_modulus_GPa": 17, "percent_change_of_axes_for_1_percent_of_volume": {"a": 0.21, "b": 0.21, "c": 0.48}}, "ground_state": {"method": "r²SCAN+U+rVV10", "program": "dft", "energy_above_hull_meV_per_atom": 0, "magnetic_order": "ferromagnetic", "kind_of_order_is_decided_in_this_method": false}, "notes_on_the_results": {"notes": ["A separate calculation of its harmonic spectrum, by frozen waves, found no imaginary mode at its own wavevectors.", "The remaining notes are on the crystal's structure and ground state.", "The crystal's relaxation began in space group R-3 with 8 atoms in the primitive cell, and didn't keep that symmetry.", "Only estimates put some other structures of this formula higher, so one may still be lower. They rest partly on a stored DFT result in the DFT code's r²SCAN+U, shifted by a fit to the scale of the DFT code's r²SCAN+U+rVV10, and partly on structures that a learned potential relaxed, and DFT didn't.", "The magnetic order is undecided, since the lowest states are too close to rank with confidence.", "The gap depends on the order: in r²SCAN+U+rVV10 and on the same k-points, another state, with opposed spins and no net moment, has a gap that is 0.31 eV wider."]}, "run_times": {"this_property": ["r²SCAN+U+rVV10 relaxation in a fixed cell, 11 runs (8 atoms, 180 k-points, spin-polarised): from 30 s (1 step) to 77 s (6 steps) on 16 vCPUs (AMD EPYC), summing to 9.1 min.", "r²SCAN+U+rVV10 finite-difference Γ-point phonons with their ground state, 3 runs (8 atoms, 5×5×5 k-mesh, spin-polarised): 3.6 to 6.0 min each on 16 vCPUs (AMD EPYC), summing to 14 min.", "Together these used 6.1 vCPU-hours."]}}